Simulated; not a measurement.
{"material": "amorphous SiO₂/largely crystalline HfO₂ with an oxide layer of 75% In and 25% Mg", "family": "dipole layers between amorphous silica and largely crystalline hafnia", "design": {"dopant": "Mg", "codopant": "In", "share": 75}, "added_cations_1e14_per_cm2": {"In": 5.44, "Mg": 1.81}, "method": "Learned potentials made this structure. NEP89 quenched the two films, and PET-MAD relaxed them, and then, with every mass set to 25 u, melted the middle of the stack at 5000 K, held it at 3200 K for 4.5 ps, cooled it to 1400 K in 9 ps and then to 100 K, and relaxed it. r²SCAN at 500 eV (PAW, Γ point, dipole correction) then relaxed it for up to 12 steps, towards 0.12 eV/Å. Atoms tagged 0 stayed where the potentials put them, and those tagged 2 moved as one body. The undoped stacks' and crystalline oxides' values were calculated beforehand in the DFT code, with the same PAW files. A threshold shift is the vacuum step of a blank, which is the same stack with a layer of HfO₂, less this stack's.", "check_against_measurements": "This method missed its check: for six elements, differences between mean shifts were 0.32 V off, where 0.25 was allowed and predicting no change gives 0.44. That supports a large change's direction, and not its size. The other quantities are unchecked. No measured shift was compared for In.", "limits": "There is no silicon channel, gate metal or fixed charge, and the layer was put at the interface by hand. The potentials have no explicit long-range electrostatics. PET-MAD's energies favour large dipoles more than r²SCAN's do, so it probably exaggerates differences between layers. The slab's free faces can set its gap. The melt's height is fixed by an assumed volume for each oxide, which the added thickness mostly repeats.", "note": "This is one small glass. Its step scatters from glass to glass by 0.6 to 1.2 V, depending on the layer, so only the mean of many is a prediction. A state's shares are as the DFT code divides it among the atoms, and another division would give other shares.", "zero_of_the_shifts": "The blank only adds HfO₂ to HfO₂, which should shift nothing, yet its vacuum step lies 0.26 ± 0.05 V from that of the stack with no layer, for an unknown cause. So the zero of these shifts is unsure by about that much, and those from the blank were mostly more negative than the measured ones.", "threshold_shift_of_all_cells_V": {"mean": -0.276, "standard_error": 0.065, "cells": 128, "mean_from_the_stack_with_no_layer": -0.012}, "r2SCAN": {"vacuum_step_hafnia_less_silica_eV": -0.798, "slab_gap_eV": 2.64, "highest_filled_state_shares": {"O": 0.95, "Si": 0.0, "Hf": 0.03, "In": 0.0, "Mg": 0.01}, "lowest_empty_state_shares": {"O": 0.55, "Si": 0.03, "Hf": 0.05, "In": 0.34, "Mg": 0.03}, "threshold_shift_V": -0.619, "largest_force_left_eV_per_angstrom": 0.11, "dopants": {"In": {"effective_coordination_number": 4.29, "oxygen_bond_angstrom": 2.093, "share_of_its_oxygens_on_Si": 0.39, "share_of_its_oxygens_on_Hf": 0.65}, "Mg": {"effective_coordination_number": 4.16, "oxygen_bond_angstrom": 2.005, "share_of_its_oxygens_on_Si": 0.78, "share_of_its_oxygens_on_Hf": 0.33}}, "Si_O_Si_bridges": 39, "oxygens_on_one_Si": 18, "O_O_bonds": 0}, "structure_from_the_learned_potentials": {"cell_angstrom": [10.5, 10.5, 29.0], "elements": "O O O O O O Si O O O O O Si Si O O Si O O Si O O Si Si O O O Si O Si Si O O O O O Si O O O Si O O Si Si Si O Si Si Si Si Si O O Si Si O O O O O Si O O Si O O O O O O O Hf O Hf Hf O Hf Hf Hf O Hf O O O O O O O Hf Hf O Hf Hf O O O O Hf O O O Hf O O O O Hf O O O O O Hf O O O Hf Hf Hf O Hf O O O Hf Hf O O O O O O O O O O Hf Hf O O O Hf O In O O Mg O O Mg O In O O In In O O In O In O", "tags": "1101110100001111010000111111010101100110101000101111100111111001100000012111212122221221212121112122112121121112211121111222212211221222212111221111111111111111111", "positions_angstrom": [[8.756, 2.799, 11.914], [9.679, 1.628, 14.181], [5.738, 10.232, 6.333], [5.168, 8.891, 13.142], [1.861, 2.503, 12.427], [4.214, 0.649, 10.711], [6.43, 6.566, 7.561], [1.251, 5.108, 11.342], [1.25, 0.537, 7.446], [0.655, 1.933, 5.326], [3.642, 8.702, 6.771], [6.142, 5.999, 9.083], [8.511, 5.517, 18.958], [4.953, 6.57, 10.007], [10.065, 1.334, 9.122], [7.649, 7.782, 12.609], [0.728, 7.141, 7.962], [4.659, 2.84, 9.302], [9.621, 7.134, 5.416], [8.644, 1.46, 8.3], [10.139, 5.967, 7.72], [3.02, 0.403, 5.653], [4.983, 3.831, 10.576], [9.198, 7.696, 13.137], [5.803, 6.208, 13.434], [6.543, 9.22, 15.75], [10.162, 7.164, 11.942], [1.49, 4.131, 12.651], [0.461, 9.756, 5.22], [7.184, 7.983, 16.508], [0.999, 1.764, 8.483], [4.234, 5.239, 10.573], [2.16, 6.698, 7.31], [0.9, 7.171, 9.583], [6.515, 1.444, 11.784], [4.944, 6.432, 6.847], [1.363, 0.512, 5.83], [7.761, 2.23, 9.436], [3.223, 7.593, 14.775], [7.773, 0.113, 8.074], [3.79, 1.45, 9.363], [8.379, 9.39, 5.904], [6.619, 6.475, 16.081], [7.14, 9.61, 6.961], [4.124, 10.233, 6.71], [3.674, 7.267, 7.482], [2.309, 7.547, 11.762], [10.28, 2.947, 6.31], [1.042, 6.746, 11.158], [6.053, 7.621, 12.627], [2.501, 1.496, 13.552], [7.471, 2.577, 10.984], [0.023, 4.064, 13.388], [0.056, 8.493, 7.367], [9.87, 8.713, 5.914], [4.892, 1.483, 11.914], [1.749, 0.029, 13.54], [9.277, 5.478, 17.565], [6.578, 3.933, 10.86], [2.628, 4.74, 13.554], [8.074, 3.636, 14.395], [9.252, 5.818, 6.363], [8.962, 2.128, 6.848], [5.545, 7.519, 11.111], [9.311, 3.012, 13.44], [9.746, 4.379, 5.72], [3.961, 7.389, 9.077], [6.796, 8.162, 7.624], [7.65, 5.815, 6.769], [4.055, 0.388, 8.204], [0.745, 3.134, 7.626], [2.234, 1.88, 9.483], [5.252, 6.668, 22.249], [1.464, 0.01, 16.381], [10.28, 6.72, 16.203], [5.354, 6.02, 17.841], [5.251, 2.784, 23.723], [6.723, 8.76, 19.787], [3.501, 4.08, 23.353], [10.421, 10.29, 15.019], [1.752, 2.784, 23.725], [7.002, 9.331, 23.35], [0.002, 0.301, 21.964], [7.001, 2.83, 21.768], [4.001, 4.713, 18.656], [5.254, 8.036, 23.72], [5.251, 10.476, 23.775], [4.144, 0.96, 13.259], [3.499, 2.829, 21.768], [2.073, 5.786, 18.272], [3.501, 9.33, 23.35], [8.795, 6.812, 19.916], [6.999, 4.08, 23.353], [0.02, 8.339, 19.625], [10.451, 9.794, 18.263], [1.702, 9.471, 19.964], [3.501, 0.302, 21.961], [6.812, 10.404, 18.427], [8.749, 6.666, 22.251], [0.005, 8.081, 21.764], [7.678, 2.38, 17.798], [6.432, 7.841, 17.998], [0.002, 9.328, 23.352], [8.912, 0.351, 16.285], [3.502, 5.553, 21.964], [4.741, 4.724, 16.106], [5.312, 2.27, 19.99], [1.751, 6.666, 22.248], [5.193, 6.998, 20.003], [8.866, 4.236, 19.906], [1.668, 4.163, 19.354], [8.752, 8.035, 23.722], [8.751, 10.477, 23.78], [7.155, 2.985, 19.598], [2.535, 2.236, 14.949], [1.408, 5.496, 16.444], [0.002, 2.828, 21.771], [2.555, 8.708, 16.348], [8.806, 0.449, 18.383], [1.612, 0.445, 18.411], [9.537, 9.184, 13.622], [5.252, 1.417, 22.25], [3.502, 8.079, 21.766], [1.751, 5.226, 23.776], [5.251, 5.226, 23.777], [3.438, 2.995, 19.613], [1.751, 1.416, 22.252], [8.753, 2.786, 23.725], [8.624, 1.641, 20.13], [3.315, 9.682, 18.102], [8.748, 5.226, 23.779], [7.0, 5.552, 21.963], [1.864, 6.876, 20.109], [7.005, 8.081, 21.765], [1.751, 8.035, 23.719], [7.004, 0.304, 21.962], [1.752, 10.476, 23.778], [3.505, 8.38, 19.718], [0.0, 4.08, 23.354], [5.014, 9.636, 20.127], [8.678, 9.399, 19.856], [0.787, 7.427, 17.934], [8.753, 1.418, 22.254], [10.499, 5.552, 21.965], [0.022, 3.026, 19.693], [3.941, 9.944, 15.662], [8.76, 8.027, 16.722], [7.415, 5.552, 14.516], [4.437, 3.034, 11.874], [0.01, 1.755, 18.141], [5.45, 10.234, 14.534], [1.9, 1.668, 20.108], [4.02, 5.774, 14.463], [6.906, 5.03, 18.775], [3.578, 7.19, 17.742], [7.816, 2.03, 15.759], [4.062, 2.783, 16.102], [0.75, 8.337, 15.382], [9.153, 6.569, 14.358], [2.986, 8.837, 13.119], [5.762, 1.51, 15.694], [5.116, 0.065, 17.326], [3.485, 1.857, 17.892]]}, "structure_after_r2SCAN": {"cell_angstrom": [10.5, 10.5, 29.0], "elements": "O O O O O O Si O O O O O Si Si O O Si O O Si O O Si Si O O O Si O Si Si O O O O O Si O O O Si O O Si Si Si O Si Si Si Si Si O O Si Si O O O O O Si O O Si O O O O O O O Hf O Hf Hf O Hf Hf Hf O Hf O O O O O O O Hf Hf O Hf Hf O O O O Hf O O O Hf O O O O Hf O O O O O Hf O O O Hf Hf Hf O Hf O O O Hf Hf O O O O O O O O O O Hf Hf O O O Hf O In O O Mg O O Mg O In O O In In O O In O In O", "tags": "1101110100001111010000111111010101100110101000101111100111111001100000012111212122221221212121112122112121121112211121111222212211221222212111221111111111111111111", "positions_angstrom": [[8.742, 2.874, 11.949], [9.713, 1.732, 14.194], [5.738, 10.232, 6.333], [5.184, 8.998, 13.148], [1.888, 2.629, 12.476], [4.21, 0.672, 10.733], [6.43, 6.566, 7.561], [1.266, 5.228, 11.389], [1.25, 0.537, 7.446], [0.655, 1.933, 5.326], [3.642, 8.702, 6.771], [6.142, 5.999, 9.083], [8.536, 5.676, 19.06], [4.96, 6.584, 10.022], [10.067, 1.324, 9.107], [7.658, 7.893, 12.642], [0.728, 7.141, 7.962], [4.648, 2.845, 9.302], [9.621, 7.134, 5.416], [8.644, 1.46, 8.3], [10.139, 5.967, 7.72], [3.02, 0.403, 5.653], [4.983, 3.846, 10.568], [9.206, 7.816, 13.194], [5.809, 6.323, 13.516], [6.555, 9.355, 15.832], [10.177, 7.293, 11.993], [1.504, 4.253, 12.702], [0.461, 9.756, 5.22], [7.21, 8.127, 16.597], [0.999, 1.764, 8.483], [4.23, 5.252, 10.563], [2.16, 6.698, 7.31], [0.882, 7.214, 9.585], [6.517, 1.479, 11.785], [4.944, 6.432, 6.847], [1.363, 0.512, 5.83], [7.785, 2.237, 9.45], [3.24, 7.75, 14.819], [7.773, 0.113, 8.074], [3.79, 1.448, 9.372], [8.379, 9.39, 5.904], [6.65, 6.618, 16.168], [7.14, 9.61, 6.961], [4.124, 10.233, 6.71], [3.674, 7.267, 7.482], [2.306, 7.692, 11.753], [10.28, 2.947, 6.31], [1.043, 6.859, 11.188], [6.061, 7.704, 12.662], [2.515, 1.612, 13.602], [7.481, 2.609, 10.995], [0.021, 4.172, 13.401], [0.056, 8.493, 7.367], [9.87, 8.713, 5.914], [4.896, 1.515, 11.931], [1.751, 0.154, 13.604], [9.303, 5.641, 17.666], [6.578, 3.956, 10.837], [2.638, 4.885, 13.599], [8.093, 3.75, 14.436], [9.252, 5.818, 6.363], [8.962, 2.128, 6.848], [5.55, 7.518, 11.145], [9.316, 3.11, 13.471], [9.746, 4.379, 5.72], [3.961, 7.389, 9.077], [6.796, 8.162, 7.624], [7.65, 5.815, 6.769], [4.055, 0.388, 8.204], [0.745, 3.134, 7.626], [2.231, 1.872, 9.481], [5.283, 6.843, 22.342], [1.473, 0.136, 16.46], [10.3, 6.873, 16.283], [5.38, 6.176, 17.937], [5.282, 2.959, 23.816], [6.763, 8.928, 19.875], [3.532, 4.255, 23.446], [10.446, 10.422, 15.081], [1.783, 2.96, 23.818], [7.034, 9.506, 23.443], [0.033, 0.476, 22.057], [7.032, 3.006, 21.861], [4.031, 4.881, 18.762], [5.285, 8.212, 23.814], [5.282, 10.652, 23.868], [4.141, 1.031, 13.287], [3.531, 3.005, 21.861], [2.101, 5.953, 18.361], [3.533, 9.506, 23.443], [8.816, 6.979, 20.006], [7.03, 4.256, 23.446], [0.056, 8.508, 19.718], [10.489, 9.958, 18.355], [1.742, 9.647, 20.05], [3.533, 0.478, 22.054], [6.857, 10.551, 18.495], [8.781, 6.842, 22.344], [0.036, 8.256, 21.857], [7.693, 2.547, 17.882], [6.477, 7.986, 18.094], [0.033, 9.503, 23.445], [8.954, 0.53, 16.361], [3.534, 5.728, 22.056], [4.739, 4.871, 16.204], [5.342, 2.434, 20.082], [1.782, 6.842, 22.341], [5.222, 7.171, 20.09], [8.893, 4.409, 20.022], [1.696, 4.325, 19.43], [8.783, 8.211, 23.814], [8.782, 10.652, 23.873], [7.182, 3.149, 19.689], [2.569, 2.36, 14.991], [1.445, 5.663, 16.525], [0.034, 3.003, 21.864], [2.586, 8.851, 16.42], [8.85, 0.611, 18.464], [1.645, 0.613, 18.489], [9.547, 9.294, 13.703], [5.284, 1.592, 22.343], [3.534, 8.255, 21.859], [1.782, 5.401, 23.869], [5.282, 5.402, 23.87], [3.477, 3.157, 19.701], [1.783, 1.592, 22.345], [8.784, 2.961, 23.818], [8.648, 1.812, 20.211], [3.35, 9.838, 18.175], [8.779, 5.401, 23.872], [7.031, 5.728, 22.056], [1.896, 7.051, 20.195], [7.036, 8.256, 21.858], [1.782, 8.21, 23.812], [7.035, 0.48, 22.055], [1.784, 10.651, 23.871], [3.541, 8.558, 19.813], [0.032, 4.256, 23.447], [5.052, 9.805, 20.211], [8.716, 9.568, 19.947], [0.797, 7.579, 18.018], [8.785, 1.593, 22.346], [10.53, 5.728, 22.058], [0.047, 3.2, 19.782], [3.959, 10.089, 15.722], [8.789, 8.192, 16.795], [7.428, 5.678, 14.599], [4.448, 3.063, 11.875], [0.048, 1.932, 18.22], [5.467, 10.328, 14.584], [1.938, 1.84, 20.188], [4.011, 5.913, 14.56], [6.934, 5.191, 18.874], [3.606, 7.349, 17.816], [7.826, 2.177, 15.846], [4.076, 2.918, 16.163], [0.788, 8.46, 15.447], [9.162, 6.703, 14.427], [2.988, 8.955, 13.145], [5.773, 1.65, 15.736], [5.152, 0.216, 17.394], [3.515, 2.022, 17.969]]}, "run_times": ["melt and quench of 2 cells with the learned potential PET-MAD, 64 runs (163 atoms): 2,043 to 5,865 s each on 4 vCPUs (AMD EPYC, Intel Xeon).", "r²SCAN relaxation, 128 runs (163 atoms): 87 to 713 s each on 16 vCPUs (AMD EPYC, Intel Xeon).", "HSE06 single point, 4 runs (163 atoms): 634 to 851 s each on 16 vCPUs (AMD EPYC, Intel Xeon)."]}